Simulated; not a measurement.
{"formula": "C13H14ClN", "space_group": "P2_1", "property": "orbital make-up of the electronic states", "method": {"name": "r²SCAN+rVV10, with Löwdin's projections of the states", "program": "our DFT code", "known_error": "In our tests on 61 crystals, our DFT code and VASP agreed within 0.05 eV on a centre and 1 point on a share nine times in ten, but another choice of orbitals often changes a share by 10 to 60% of itself, and typically moves a centre by 0.1 eV, or by 0.3 for an early metal's d and 0.7 for a metal's p."}, "notes": ["Our DFT code projects the states on free atoms' orbitals, made orthogonal by Löwdin's method, and our own script averages over energy, so counts and shares are approximate.", "A shell's centre is the mean energy of the middle 80% of its filled states, over all its element's atoms, and its marks are the means around their 10% and 90% points. Its count includes its share of the bonds, so a formally empty shell has one too.", "What a shell has below the lowest energy that is counted, as in the 2s bands of N, O and F, is left out, so its count can be short.", "Energies are from the valence-band top, and states are counted down to −12 eV. A shell may have gaps between its marks, so its centre is a mean and needn't be a level. Weight in a distant band can pull a mark far out, and the centre too.", "The shares of the highest filled and the lowest empty state are means over any states that are degenerate with them. Those within 0.3 eV can differ, since a flatter band nearby can outweigh that state.", "The rest of the states lies in shells that aren't named, such as most elements' outer s, or in no orbital, as between the atoms.", "The remaining notes are on the crystal's structure and ground state.", "In a crystal of molecules, the gap in r²SCAN+rVV10 was typically 35 to 45% narrower than by G₀W₀ in our tests."], "structure": {"cell": {"a": 10.215, "b": 5.318, "c": 10.526, "beta": 96.25}, "sites": [["C", "2a", 0.0167, 0, 0.3695], ["C", "2a", 0.1128, 0.892, 0.9288], ["C", "2a", 0.118, 0.1536, 0.3625], ["C", "2a", 0.1531, 0.9531, 0.0538], ["C", "2a", 0.1569, 0.0317, 0.8284], ["C", "2a", 0.2392, 0.2335, 0.8544], ["C", "2a", 0.2405, 0.1563, 0.0846], ["C", "2a", 0.2481, 0.0707, 0.3225], ["C", "2a", 0.2834, 0.3003, 0.9819], ["C", "2a", 0.2893, 0.2229, 0.2123], ["C", "2a", 0.3706, 0.5047, 0.0085], ["C", "2a", 0.3735, 0.4249, 0.2337], ["C", "2a", 0.4145, 0.5661, 0.1322], ["H", "2a", 0.0237, 0.8021, 0.3461], ["H", "2a", 0.048, 0.7326, 0.9079], ["H", "2a", 0.0773, 0.5653, 0.6042], ["H", "2a", 0.1113, 0.3526, 0.3851], ["H", "2a", 0.1174, 0.8406, 0.1286], ["H", "2a", 0.127, -0.0228, 0.7302], ["H", "2a", 0.2431, 0.8714, 0.297], ["H", "2a", 0.2728, 0.3444, 0.7778], ["H", "2a", 0.3384, 0.9385, 0.4972], ["H", "2a", 0.3413, 0.2565, 0.4861], ["H", "2a", 0.4009, 0.6136, 0.9294], ["H", "2a", 0.4109, 0.4778, 0.3304], ["H", "2a", 0.4452, 0.0809, 0.411], ["H", "2a", 0.481, 0.7231, 0.1529], ["N", "2a", 0.3495, 0.0891, 0.436], ["Cl", "2a", 0.3446, 0.5918, 0.5877]], "relaxed_in": "r²SCAN+rVV10", "starting_structure": "a measured one from the Crystallography Open Database"}, "values": {"filled_shells": {"C 2p": {"electrons_per_atom": 2.9, "centre_eV": -4.85, "lower_mark_eV": -9.3, "upper_mark_eV": -1.2}, "H 1s": {"electrons_per_atom": 0.6, "centre_eV": -6.24, "lower_mark_eV": -9.9, "upper_mark_eV": -3.3}, "N 2p": {"electrons_per_atom": 3.8, "centre_eV": -8.19, "lower_mark_eV": -9.9, "upper_mark_eV": -4.3}, "Cl 3p": {"electrons_per_atom": 5.7, "centre_eV": -1.86, "lower_mark_eV": -2.6, "upper_mark_eV": -1.6}}, "shares_within_0.3_eV_of_the_valence_band_top_percent": {"C 2p": 98, "H 1s": 1, "Cl 3p": 1, "the rest": 1}, "shares_within_0.3_eV_of_the_conduction_band_bottom_percent": {"C 2p": 93, "H 1s": 1, "the rest": 5}, "shares_of_the_highest_filled_state_percent": {"C 2p": 98, "H 1s": 1, "Cl 3p": 1, "the rest": 1}, "shares_of_the_lowest_empty_state_percent": {"C 2p": 92, "H 1s": 1, "the rest": 6}}, "ground_state": {"method": "r²SCAN+rVV10", "program": "our DFT code", "energy_above_hull_meV_per_atom": 162, "magnetic_order": "none"}, "run_times": {"this_property": ["Our DFT code, r²SCAN+rVV10 single point with density of states (58 atoms, 45 k-points, 396-point k-mesh for the density of states): 2.5 min on 16 vCPUs (AMD EPYC)."]}}